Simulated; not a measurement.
{"formula": "CrFe2Pd9", "space_group": "P4/mmm", "property": "orbital make-up of the electronic states", "method": {"name": "r²SCAN, with Löwdin's projections of the states", "program": "our DFT code", "known_error": "In our tests on 61 crystals, our DFT code and VASP agreed within 0.05 eV on a centre and 1 point on a share nine times in ten, but another choice of orbitals often changes a share by 10 to 60% of itself, and typically moves a centre by 0.1 eV, or by 0.3 for an early metal's d and 0.7 for a metal's p."}, "notes": ["Our DFT code projects the states on free atoms' orbitals, made orthogonal by Löwdin's method, and our own script averages over energy, so counts and shares are approximate.", "A shell's centre is the mean energy of the middle 80% of its filled states, over all its element's atoms, and its marks are the means around their 10% and 90% points. Its count includes its share of the bonds, so a formally empty shell has one too.", "Energies are from the Fermi level, and states are counted down to −12 eV, or −17 for Cr 3d. A shell may have gaps between its marks, so its centre is a mean and needn't be a level. Weight in a distant band can pull a mark far out, and the centre too.", "Densities of states are of both spins, and are converged to about 5%, except beside narrow peaks and in dips. Those at the Fermi level are averaged over about 0.1 eV, so beside a steep edge they take in its tail.", "The rest of the states lies in shells that aren't named, such as most elements' outer s, or in no orbital, as between the atoms. Most metals' empty p shells aren't projected on, so their neighbours' counts and shares take in part of that weight.", "The remaining notes are on the crystal's structure and ground state.", "r²SCAN puts the magnetic metals Cr, Fe and Co too low in energy beside many of their compounds, so one that has been made can seem unstable, most of all where that element is among its competing phases.", "r²SCAN can give a metal moments that are too large, or that the real one lacks, and can choose the wrong order."], "caution": "The crystal's structure or ground state is in some doubt; see the notes after the results.", "structure": {"cell": {"a": 3.876, "c": 11.608}, "sites": [["Cr", "1a", 0, 0, 0], ["Fe", "2g", 0, 0, 0.3333], ["Pd", "1c", 0.5, 0.5, 0], ["Pd", "2e", 0, 0.5, 0.5], ["Pd", "2h", 0.5, 0.5, 0.3351], ["Pd", "4i", 0, 0.5, 0.1715]], "relaxed_in": "r²SCAN", "starting_structure": "a calculated one from the Alexandria database"}, "values": {"filled_shells": {"Cr 3d": {"electrons_per_atom": 4.8, "centre_eV": -1.7, "lower_mark_eV": -4.2, "upper_mark_eV": -0.3}, "Fe 3d": {"electrons_per_atom": 6.3, "centre_eV": -4.04, "lower_mark_eV": -5.5, "upper_mark_eV": -1.3}, "Pd 4d": {"electrons_per_atom": 9.3, "centre_eV": -2.92, "lower_mark_eV": -5.0, "upper_mark_eV": -0.9}}, "states_at_the_fermi_level_per_eV_per_atom": 0.78, "mean_states_per_eV_per_atom_in_ranges_from_the_fermi_level": {"−1.5 to 0 eV": 1.17, "−0.3 to 0 eV": 0.99, "0 to 0.3 eV": 0.63, "0 to 1.5 eV": 0.72}, "shares_at_the_fermi_level_percent": {"Pd 4d": 60, "Cr 3d": 13, "Fe 3d": 11, "the rest": 16}, "states_at_the_fermi_level_per_eV_per_atom_of_its_element": {"Cr 3d": 1.24, "Fe 3d": 0.53, "Pd 4d": 0.63}}, "ground_state": {"method": "r²SCAN", "program": "our DFT code", "energy_above_hull_meV_per_atom": 16, "magnetic_order": "ferrimagnetic", "kind_of_order_is_decided_in_this_method": false}, "notes_on_the_results": {"notes": ["Within 1.5 eV of the Fermi level the density of states, per eV and atom and averaged over about 0.1 eV, is highest (1.84) at the lower end of that range. Within 1.5 eV of the Fermi level it is lowest (0.28) at the upper end of that range.", "The remaining notes are on the crystal's structure and ground state.", "The magnetic order is undecided, since the lowest states are too close to rank with confidence."]}, "run_times": {"this_property": ["Our DFT code, r²SCAN single point with density of states (12 atoms, 243 k-points, 1,734-point k-mesh for the density of states, spin-polarised): 53 s on 16 vCPUs (AMD EPYC)."]}}